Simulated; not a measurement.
{"formula": "Cu3OF5", "space_group": "P1", "property": "electric field gradients and quadrupole couplings", "method": {"name": "r²SCAN", "program": "dft", "known_error": "In our tests on 74 crystals, none a known magnet or with a U, 83 quadrupole couplings lay typically 10% from the measured ones, but small ones can be far off, and in four salts with nearly degenerate d orbitals Fe's Mössbauer splittings were mostly 1.6 to 3 times too large."}, "notes": ["The gradients are for atoms at rest. Vzz is the tensor's principal value of largest size. A coupling is the size of eQVzz/h, for the isotope's tabulated quadrupole moment Q (Stone, IAEA, INDC(NDS)-0833, 2021). A site's number counts its element's sites in the structure's order.", "The gradients are those of the magnetic state, whose order, uneven filling of the orbitals or slight distortion can give a site a gradient or an asymmetry that the structure's symmetry forbids. Where it makes a site's atoms differ, the largest is given. An NQR line leaves out the hyperfine field of that order, which would split it.", "The remaining notes are on the crystal's structure and ground state.", "Without a U, r²SCAN can turn an insulating oxide or halide with moments into a metal.", "r²SCAN can give a metal moments that are too large, or that the real one lacks, and can choose the wrong order."], "caution": "Some of these results are doubtful; see the notes after them.", "values": {"sites": {"Cu1": {"Vzz_1e21_V_per_m2": -20.4, "asymmetry": 0.45, "Vzz_axis": "at 89° to its shortest bond (to O)", "isotope": "63Cu", "quadrupole_coupling_size_MHz": 109, "highest_NQR_line_MHz": 56.2}, "Cu2": {"Vzz_1e21_V_per_m2": -19.3, "asymmetry": 0.17, "Vzz_axis": "at 88° to its shortest bond (to O)", "isotope": "63Cu", "quadrupole_coupling_size_MHz": 103, "highest_NQR_line_MHz": 51.5}, "Cu3": {"Vzz_1e21_V_per_m2": -18.6, "asymmetry": 0.2, "Vzz_axis": "at 90° to its shortest bond (to F)", "isotope": "63Cu", "quadrupole_coupling_size_MHz": 99.0, "highest_NQR_line_MHz": 49.8}, "Cu4": {"Vzz_1e21_V_per_m2": -2.89, "asymmetry": 0.8, "Vzz_axis": "along its bonds to F and O", "isotope": "63Cu", "quadrupole_coupling_size_MHz": 15.4, "highest_NQR_line_MHz": 8.47}, "Cu5": {"Vzz_1e21_V_per_m2": -9.84, "asymmetry": 0.59, "Vzz_axis": "at 83° to its shortest bond (to O)", "isotope": "63Cu", "quadrupole_coupling_size_MHz": 52.3, "highest_NQR_line_MHz": 27.6}, "Cu6": {"Vzz_1e21_V_per_m2": 1.1, "asymmetry": 0.6, "Vzz_axis": "towards a neighbouring F", "isotope": "63Cu", "quadrupole_coupling_size_MHz": 5.85, "highest_NQR_line_MHz": 3.09}, "O1": {"Vzz_1e21_V_per_m2": -16.7, "asymmetry": 0.39, "isotope": "17O", "quadrupole_coupling_size_MHz": 10.3, "highest_NQR_line_MHz": 3.01}, "O2": {"Vzz_1e21_V_per_m2": -14.6, "asymmetry": 0.35, "isotope": "17O", "quadrupole_coupling_size_MHz": 9.06, "highest_NQR_line_MHz": 2.66}, "F1": {"Vzz_1e21_V_per_m2": 12.6, "asymmetry": 0.61}, "F2": {"Vzz_1e21_V_per_m2": -11.2, "asymmetry": 0.18}, "F3": {"Vzz_1e21_V_per_m2": -11.1, "asymmetry": 0.83}, "F4": {"Vzz_1e21_V_per_m2": -11.1, "asymmetry": 0.47}, "F5": {"Vzz_1e21_V_per_m2": 12.8, "asymmetry": 0.7}, "F6": {"Vzz_1e21_V_per_m2": -11.7, "asymmetry": 0.72}, "F7": {"Vzz_1e21_V_per_m2": -11.7, "asymmetry": 0.81}, "F8": {"Vzz_1e21_V_per_m2": 15.0, "asymmetry": 0.44}, "F9": {"Vzz_1e21_V_per_m2": -11.5, "asymmetry": 0.54}, "F10": {"Vzz_1e21_V_per_m2": 10.8, "asymmetry": 0.9}}}, "structure": {"cell": {"a": 4.638, "b": 5.661, "c": 7.523, "alpha": 88.17, "beta": 91.19, "gamma": 93.14}, "sites": [["Cu", "1a", 0, 0, 0], ["Cu", "1a", -0.0026, 0.341, 0.6527], ["Cu", "1a", 0.5118, 0.8381, 0.6533], ["Cu", "1a", 0.5167, 0.5211, 0.9961], ["Cu", "1a", 0.512, 0.2092, 0.335], ["Cu", "1a", 0.9742, 0.6758, 0.3185], ["O", "1a", 0.8016, 0.7348, 0.0957], ["O", "1a", 0.82, 0.3889, 0.4303], ["F", "1a", 0.2008, 0.6826, 0.5414], ["F", "1a", 0.1936, 0.2904, 0.8924], ["F", "1a", 0.205, -0.0017, 0.2274], ["F", "1a", 0.3267, 0.778, 0.879], ["F", "1a", 0.3064, 0.1809, 0.5566], ["F", "1a", 0.2943, 0.5025, 0.216], ["F", "1a", 0.7037, 0.886, 0.4291], ["F", "1a", 0.711, 0.5002, 0.7717], ["F", "1a", 0.6806, 0.2452, 0.0988], ["F", "1a", 0.8167, 0.0051, 0.7688]], "relaxed_in": "r²SCAN", "starting_structure": "a calculated one from the Materials Project"}, "ground_state": {"method": "r²SCAN", "program": "dft", "energy_above_hull_meV_per_atom": 74, "magnetic_order": "ferrimagnetic"}, "notes_on_the_results": {"notes": ["By Löwdin's projections, Cu1's d orbitals hold 9.18 electrons, and dxy + dx²−y² − (dxz + dyz)/2 − dz² is −0.65, with z along the axis of Vzz; Cu2's d orbitals hold 9.18 electrons, and dxy + dx²−y² − (dxz + dyz)/2 − dz² is −0.66, with z along the axis of Vzz; Cu3's d orbitals hold 9.18 electrons, and dxy + dx²−y² − (dxz + dyz)/2 − dz² is −0.70, with z along the axis of Vzz. These counts move charge from anions to cations, so they compare only between sites with like neighbours, and to about 0.03 electron. A positive imbalance makes Vzz more positive, but uneven p orbitals, which aren't counted, often outweigh it.", "At O1, O2, F1, F2, F3, F4, F5, F6, F7, F8, F9 and F10, a coarser mesh of k-points may change the gradient by up to a quarter, or by 0.04 × 10²¹ V/m² where it is small.", "Where the asymmetry is near 1, Vzz's sign and axis say little."]}, "run_times": {"this_property": ["r²SCAN single point with electric field gradients, 2 runs (18 atoms, spin-polarised): 4.0 min (480 k-points) and 8.7 min (960 k-points) on 16 vCPUs (AMD EPYC).", "r²SCAN single point (18 atoms, 480 k-points, spin-polarised): 5.4 min on 16 vCPUs (AMD EPYC).", "Together these used 4.8 vCPU-hours."]}}